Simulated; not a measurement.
{"material": "amorphous SiO₂/largely crystalline HfO₂ with an oxide layer of 75% Nb and 25% La", "family": "dipole layers between amorphous silica and largely crystalline hafnia", "design": {"dopant": "Nb", "codopant": "La", "share": 25}, "added_cations_1e14_per_cm2": {"La": 1.81, "Nb": 5.44}, "method": "Learned potentials made this structure. NEP89 quenched the two films, and PET-MAD relaxed them, and then, with every mass set to 25 u, melted the middle of the stack at 5000 K, held it at 3200 K for 4.5 ps, cooled it to 1400 K in 9 ps and then to 100 K, and relaxed it. r²SCAN at 500 eV (PAW, Γ point, dipole correction) then relaxed it for up to 12 steps, towards 0.12 eV/Å. Atoms tagged 0 stayed where the potentials put them, and those tagged 2 moved as one body. The undoped stacks' and crystalline oxides' values were calculated beforehand in the DFT code, with the same PAW files. A threshold shift is the vacuum step of a blank, which is the same stack with a layer of HfO₂, less this stack's.", "check_against_measurements": "This method missed its check: for six elements, differences between mean shifts were 0.32 V off, where 0.25 was allowed and predicting no change gives 0.44. That supports a large change's direction, and not its size. The other quantities are unchecked. No measured shift was compared for Nb.", "limits": "There is no silicon channel, gate metal or fixed charge, and the layer was put at the interface by hand. The potentials have no explicit long-range electrostatics. PET-MAD's energies favour large dipoles more than r²SCAN's do, so it probably exaggerates differences between layers. The slab's free faces can set its gap. The melt's height is fixed by an assumed volume for each oxide, which the added thickness mostly repeats.", "note": "This is one small glass. Its step scatters from glass to glass by 0.6 to 1.2 V, depending on the layer, so only the mean of many is a prediction. A state's shares are as the DFT code divides it among the atoms, and another division would give other shares.", "zero_of_the_shifts": "The blank only adds HfO₂ to HfO₂, which should shift nothing, yet its vacuum step lies 0.26 ± 0.05 V from that of the stack with no layer, for an unknown cause. So the zero of these shifts is unsure by about that much, and those from the blank were mostly more negative than the measured ones. This layer's mean shift is negative from the blank and positive from the stack with no layer, so the calculation doesn't show which way it moves a threshold.", "threshold_shift_of_all_cells_V": {"mean": -0.256, "standard_error": 0.071, "cells": 127, "mean_from_the_stack_with_no_layer": 0.009}, "r2SCAN": {"vacuum_step_hafnia_less_silica_eV": -2.175, "slab_gap_eV": 2.811, "highest_filled_state_shares": {"O": 0.95, "Si": 0.05, "Hf": 0.0, "Nb": 0.0, "La": 0.0}, "lowest_empty_state_shares": {"O": 0.32, "Si": 0.01, "Hf": 0.01, "Nb": 0.65, "La": 0.01}, "threshold_shift_V": 0.806, "largest_force_left_eV_per_angstrom": 0.084, "dopants": {"La": {"effective_coordination_number": 6.01, "oxygen_bond_angstrom": 2.464, "share_of_its_oxygens_on_Si": 0.21, "share_of_its_oxygens_on_Hf": 0.57}, "Nb": {"effective_coordination_number": 4.77, "oxygen_bond_angstrom": 1.928, "share_of_its_oxygens_on_Si": 0.35, "share_of_its_oxygens_on_Hf": 0.46}}, "Si_O_Si_bridges": 44, "oxygens_on_one_Si": 9, "O_O_bonds": 0}, "structure_from_the_learned_potentials": {"cell_angstrom": [10.5, 10.5, 30.0], "elements": "O O Si O O O O Si Si O O Si O O O Si O O Si Si Si O O Si O O O Si O O Si Si O O O O O Si Si O O O Si Si O O Si O O Si O O O O O O O O O Si O Si Si O O O O Si Si O O Si Hf O O O Hf Hf O O O Hf O Hf O Hf Hf O O Hf Hf O O O O Hf O O O O Hf Hf O Hf Hf O O O O O O O O O Hf Hf Hf Hf O O O O O Hf O O Hf O O O O Hf O O O Hf Hf O O O Hf O O O O Nb O Nb O La O O La O O O O O Nb O O O Nb O Nb Nb O O O O", "tags": "10001011101011000110110111110011001110110101000100010101111001010000100011221212111121222222212221121212211211221112122212211111111212221122122111111111111111111111111111", "positions_angstrom": [[0.06, 3.349, 11.381], [0.514, 7.755, 8.143], [7.578, 5.099, 6.181], [5.448, 2.96, 7.536], [10.284, 0.698, 11.771], [6.96, 9.418, 5.964], [9.45, 8.71, 12.286], [10.095, 5.05, 11.364], [2.732, 0.5, 9.614], [1.35, 4.02, 5.597], [3.212, 9.716, 13.312], [0.034, 3.964, 6.581], [1.515, 1.462, 10.078], [4.847, 8.26, 11.809], [3.249, 5.728, 5.827], [6.077, 6.374, 8.435], [7.47, 6.648, 5.608], [10.051, 6.042, 10.003], [0.773, 1.931, 11.451], [3.808, 7.034, 6.591], [7.504, 3.336, 11.201], [8.503, 4.506, 10.965], [5.039, 7.69, 5.762], [8.147, 0.867, 14.997], [1.222, 5.414, 11.805], [7.432, 2.279, 9.969], [7.131, 2.169, 15.105], [5.017, 4.981, 10.746], [6.71, 7.757, 7.868], [0.316, 5.029, 7.773], [7.881, 0.795, 9.434], [3.406, 8.996, 11.846], [4.504, 6.445, 7.965], [2.979, 3.756, 7.668], [7.59, 2.578, 12.651], [3.433, 10.304, 10.899], [9.527, 5.983, 12.645], [4.164, 3.02, 8.492], [8.781, 7.358, 12.951], [8.548, 0.284, 13.576], [4.05, 3.232, 5.344], [2.076, 6.187, 9.457], [5.555, 2.891, 5.929], [9.032, 10.26, 12.099], [9.461, 0.794, 8.775], [3.743, 1.508, 8.901], [9.966, 0.881, 7.246], [7.991, 10.393, 10.809], [0.534, 10.145, 6.933], [2.902, 4.169, 6.077], [2.411, 9.718, 8.672], [5.993, 6.037, 10.001], [6.595, 4.036, 5.417], [5.998, 4.011, 11.645], [0.008, 2.388, 6.969], [7.384, 10.314, 15.978], [5.551, 7.439, 14.354], [3.817, 5.704, 11.519], [2.325, 7.867, 11.504], [0.559, 6.25, 8.784], [9.084, 4.483, 6.016], [6.013, 8.113, 12.888], [1.488, 8.949, 7.587], [4.378, 3.885, 9.792], [8.576, 0.774, 6.436], [6.12, 1.372, 5.754], [6.996, 5.216, 7.717], [7.029, 0.372, 6.69], [2.326, 6.271, 11.071], [2.605, 8.134, 6.701], [6.599, 0.377, 8.314], [6.583, 7.89, 6.244], [1.693, 2.239, 19.534], [2.962, 9.011, 20.957], [6.517, 5.512, 24.648], [1.598, 0.264, 22.842], [3.967, 4.126, 17.236], [2.709, 9.011, 23.123], [8.389, 7.627, 18.692], [9.375, 3.763, 22.643], [8.04, 2.068, 21.021], [1.785, 5.635, 19.273], [4.795, 0.441, 15.417], [9.206, 3.615, 20.447], [4.075, 2.014, 24.612], [1.646, 8.753, 19.329], [0.122, 0.261, 24.229], [4.128, 0.265, 22.648], [9.323, 2.014, 24.603], [2.712, 2.014, 23.132], [7.959, 5.512, 23.12], [9.322, 5.517, 24.599], [6.518, 9.007, 24.648], [3.01, 1.975, 21.049], [1.266, 2.012, 24.656], [5.374, 0.259, 24.232], [4.125, 3.761, 22.648], [2.608, 0.366, 19.11], [2.283, 5.277, 17.281], [6.844, 3.76, 22.841], [4.435, 7.133, 20.634], [5.372, 7.259, 24.226], [4.416, 6.169, 16.54], [5.373, 3.76, 24.233], [7.961, 2.011, 23.125], [8.542, 5.49, 20.854], [2.969, 5.552, 21.006], [1.595, 3.762, 22.842], [5.563, 5.55, 20.683], [8.128, 9.0, 21.029], [9.372, 7.261, 22.636], [6.845, 0.261, 22.838], [0.47, 4.139, 19.612], [7.82, 0.167, 18.874], [3.368, 0.17, 16.986], [0.12, 3.762, 24.231], [6.847, 8.947, 18.66], [2.709, 5.514, 23.126], [1.265, 5.515, 24.65], [9.377, 0.266, 22.641], [5.532, 8.821, 20.224], [4.123, 7.26, 22.642], [6.518, 2.008, 24.652], [4.272, 0.222, 20.374], [1.974, 9.196, 17.376], [10.492, 1.785, 20.422], [9.045, 0.3, 20.501], [5.391, 1.894, 20.168], [0.934, 7.152, 17.978], [0.724, 7.037, 20.36], [1.055, 2.2, 17.607], [0.12, 7.262, 24.223], [10.412, 9.478, 19.865], [1.592, 7.262, 22.831], [4.075, 9.01, 24.598], [7.959, 9.011, 23.118], [4.603, 3.797, 20.489], [6.392, 8.136, 16.852], [6.843, 7.261, 22.83], [1.267, 9.009, 24.648], [9.283, 7.375, 20.469], [9.324, 9.013, 24.593], [4.073, 5.515, 24.603], [3.007, 3.823, 19.189], [3.266, 7.232, 18.97], [6.083, 5.89, 15.601], [10.14, 4.416, 16.199], [5.736, 9.286, 15.416], [3.919, 2.139, 17.272], [6.355, 1.933, 17.872], [6.686, 5.065, 13.934], [4.559, 2.377, 13.488], [9.612, 6.752, 16.38], [6.232, 9.58, 13.565], [5.315, 3.995, 15.641], [8.613, 7.538, 14.553], [5.452, 4.018, 18.541], [7.267, 7.367, 12.276], [3.176, 1.051, 13.809], [2.274, 1.0, 15.362], [9.43, 1.456, 15.822], [1.508, 7.153, 15.339], [9.94, 2.845, 17.003], [5.088, 10.37, 18.263], [2.603, 7.296, 16.689], [6.208, 3.262, 13.809], [7.496, 5.611, 16.627], [8.683, 3.058, 18.428], [1.926, 1.819, 12.654], [3.943, 8.764, 16.115]]}, "structure_after_r2SCAN": {"cell_angstrom": [10.5, 10.5, 30.0], "elements": "O O Si O O O O Si Si O O Si O O O Si O O Si Si Si O O Si O O O Si O O Si Si O O O O O Si Si O O O Si Si O O Si O O Si O O O O O O O O O Si O Si Si O O O O Si Si O O Si Hf O O O Hf Hf O O O Hf O Hf O Hf Hf O O Hf Hf O O O O Hf O O O O Hf Hf O Hf Hf O O O O O O O O O Hf Hf Hf Hf O O O O O Hf O O Hf O O O O Hf O O O Hf Hf O O O Hf O O O O Nb O Nb O La O O La O O O O O Nb O O O Nb O Nb Nb O O O O", "tags": "10001011101011000110110111110011001110110101000100010101111001010000100011221212111121222222212221121212211211221112122212211111111212221122122111111111111111111111111111", "positions_angstrom": [[0.158, 3.397, 11.361], [0.514, 7.755, 8.143], [7.578, 5.099, 6.181], [5.448, 2.96, 7.536], [10.196, 0.796, 11.793], [6.96, 9.418, 5.964], [9.485, 8.744, 12.256], [10.124, 5.07, 11.387], [2.739, 0.494, 9.609], [1.35, 4.02, 5.597], [3.216, 9.672, 13.276], [0.034, 3.964, 6.581], [1.498, 1.412, 10.087], [4.876, 8.25, 11.746], [3.249, 5.728, 5.827], [6.077, 6.374, 8.435], [7.47, 6.648, 5.608], [10.056, 6.037, 10.011], [0.772, 1.94, 11.444], [3.808, 7.034, 6.591], [7.509, 3.322, 11.229], [8.539, 4.474, 11.052], [5.039, 7.69, 5.762], [8.055, 0.803, 14.994], [1.239, 5.477, 11.84], [7.455, 2.289, 9.973], [7.066, 2.124, 15.102], [5.03, 4.98, 10.74], [6.71, 7.757, 7.868], [0.316, 5.029, 7.773], [7.88, 0.8, 9.429], [3.442, 8.994, 11.795], [4.504, 6.445, 7.965], [2.979, 3.756, 7.668], [7.546, 2.532, 12.664], [3.48, 10.319, 10.88], [9.548, 6.018, 12.664], [4.164, 3.02, 8.492], [8.809, 7.404, 12.935], [8.476, 0.228, 13.578], [4.05, 3.232, 5.344], [2.076, 6.16, 9.446], [5.555, 2.891, 5.929], [9.001, 10.28, 12.088], [9.461, 0.794, 8.775], [3.743, 1.508, 8.901], [9.966, 0.881, 7.246], [7.966, 10.391, 10.8], [0.534, 10.145, 6.933], [2.902, 4.169, 6.077], [2.411, 9.718, 8.672], [6.009, 6.035, 10.001], [6.595, 4.036, 5.417], [6.006, 4.017, 11.652], [0.008, 2.388, 6.969], [7.256, 10.269, 15.977], [5.502, 7.401, 14.294], [3.828, 5.702, 11.508], [2.352, 7.887, 11.427], [0.559, 6.25, 8.784], [9.084, 4.483, 6.016], [6.012, 8.1, 12.857], [1.488, 8.949, 7.587], [4.395, 3.88, 9.79], [8.576, 0.774, 6.436], [6.12, 1.372, 5.754], [6.996, 5.216, 7.717], [7.029, 0.372, 6.69], [2.345, 6.28, 11.052], [2.605, 8.134, 6.701], [6.599, 0.377, 8.314], [6.583, 7.89, 6.244], [1.602, 2.15, 19.526], [2.883, 8.921, 20.931], [6.447, 5.413, 24.626], [1.528, 0.165, 22.82], [3.892, 4.054, 17.196], [2.639, 8.912, 23.102], [8.291, 7.538, 18.671], [9.305, 3.664, 22.621], [7.953, 1.971, 21.001], [1.694, 5.537, 19.241], [4.7, 0.391, 15.369], [9.121, 3.514, 20.414], [4.005, 1.915, 24.59], [1.554, 8.656, 19.308], [0.052, 0.162, 24.207], [4.058, 0.166, 22.626], [9.253, 1.915, 24.581], [2.642, 1.915, 23.111], [7.889, 5.412, 23.098], [9.252, 5.418, 24.577], [6.448, 8.908, 24.626], [2.925, 1.885, 21.032], [1.196, 1.913, 24.634], [5.304, 0.16, 24.211], [4.055, 3.662, 22.627], [2.544, 0.293, 19.075], [2.195, 5.192, 17.257], [6.774, 3.661, 22.819], [4.34, 7.04, 20.612], [5.302, 7.16, 24.204], [4.311, 6.098, 16.488], [5.303, 3.661, 24.212], [7.891, 1.912, 23.104], [8.468, 5.395, 20.837], [2.884, 5.444, 20.981], [1.525, 3.663, 22.821], [5.47, 5.466, 20.665], [8.052, 8.906, 21.016], [9.302, 7.162, 22.615], [6.775, 0.162, 22.817], [0.378, 4.041, 19.576], [7.736, 0.061, 18.848], [3.255, 0.109, 16.944], [0.05, 3.663, 24.21], [6.758, 8.855, 18.598], [2.639, 5.415, 23.104], [1.195, 5.416, 24.628], [9.307, 0.167, 22.619], [5.45, 8.71, 20.169], [4.053, 7.16, 22.62], [6.448, 1.909, 24.63], [4.202, 0.123, 20.319], [1.893, 9.102, 17.362], [10.402, 1.698, 20.421], [8.954, 0.204, 20.474], [5.294, 1.801, 20.137], [0.84, 7.061, 17.941], [0.635, 6.948, 20.323], [0.984, 2.071, 17.602], [0.05, 7.162, 24.202], [10.323, 9.39, 19.832], [1.522, 7.163, 22.81], [4.005, 8.911, 24.576], [7.889, 8.912, 23.096], [4.505, 3.707, 20.453], [6.294, 8.02, 16.781], [6.773, 7.162, 22.809], [1.197, 8.91, 24.626], [9.191, 7.283, 20.438], [9.254, 8.914, 24.572], [4.003, 5.416, 24.582], [2.916, 3.726, 19.149], [3.168, 7.132, 18.953], [6.025, 5.88, 15.601], [10.073, 4.296, 16.175], [5.633, 9.229, 15.379], [3.869, 2.07, 17.197], [6.268, 1.846, 17.815], [6.628, 5.059, 13.934], [4.508, 2.365, 13.497], [9.579, 6.652, 16.293], [6.177, 9.566, 13.552], [5.286, 3.962, 15.637], [8.622, 7.605, 14.533], [5.357, 3.941, 18.523], [7.298, 7.397, 12.265], [3.152, 0.995, 13.807], [2.18, 0.9, 15.326], [9.343, 1.34, 15.844], [1.459, 7.063, 15.297], [9.875, 2.737, 16.995], [5.007, 10.282, 18.218], [2.528, 7.214, 16.665], [6.157, 3.245, 13.808], [7.453, 5.556, 16.599], [8.6, 2.962, 18.406], [1.915, 1.766, 12.647], [3.854, 8.701, 16.084]]}, "run_times": ["melt and quench of 2 cells with the learned potential PET-MAD, 64 runs (170 atoms): 2,543 to 5,488 s each on 4 vCPUs (AMD EPYC, Intel Xeon).", "r²SCAN relaxation, 128 runs (170 atoms): 110 to 845 s each on 16 vCPUs (AMD EPYC, Intel Xeon).", "HSE06 single point, 4 runs (170 atoms): 463 to 545 s each on 16 vCPUs (AMD EPYC)."]}